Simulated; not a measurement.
{"formula": "Zn3Ti2O7", "space_group": "Cmc2_1", "property": "lattice thermal conductivity", "of": {"temperature_K": 300}, "method": {"name": "the phonons' Boltzmann equation with three-phonon, four-phonon and isotope scattering, and wave-like tunnelling between branches, on forces from r²SCAN", "program": "The DFT code, phono3py 4.13 and FourPhonon 1.3, with our own scripts for the force constants", "known_error": "In our test of r²SCAN near 300 K on 7 crystals with such strongly damped phonons, it was typically a factor of 1.4 from the measured value, and mostly too low."}, "notes": ["The crystal is taken as perfectly ordered, and any mixing of its elements on one kind of site, as in a solid solution, would usually lower the conductivity, and greatly if their masses differ widely.", "The conductivity is a mean over directions, for the perfect lattice as it is at 0 K, whether or not that survives to this temperature.", "The force constants were fitted to the forces in 70 randomly displaced supercells, with Born charges found by perturbation theory with r²SCAN.", "The strongest bonds set the cubic forces' share, which says little of a loosely held atom.", "The carriers' medians are weighted by the heat that each mode carries, and that of the free path needn't be the product of the other two. These medians follow whichever modes still carry the heat, so more scattering can raise them.", "Branches are counted from the lowest at each wavevector.", "The phonons' mesh has 294 wavevectors, and a listed mode's share of the heat is that of all its equivalent wavevectors together. The modes nearest Γ also stand for the longer waves that the mesh misses, so their shares, and those of the lowest frequencies, depend on the mesh.", "Tunnelling between branches is in the conductivity, and is left out of the shares of the heat and of the medians.", "An element's sites are numbered in the order in which the structure lists them.", "Wavevectors q are in the reciprocal axes of the conventional cell.", "The remaining notes are on the crystal's structure and ground state.", "The gap in r²SCAN is typically 20 to 30% too narrow, by our tests."], "caution": "Some of these results are doubtful; see the notes after them.", "values": {"conductivity_W_per_m_K": 2.9, "conductivity_by_axis_W_per_m_K": {"a": 2.7, "b": 3.0, "c": 3.0}, "isotopically_pure_conductivity_W_per_m_K": 2.9, "conductivity_in_100_nm_grains_W_per_m_K": 2.4, "conductivity_by_axis_within_one_100_nm_grain_W_per_m_K": {"a": 1.9, "b": 2.6, "c": 2.6}, "frequency_below_which_heat_is_carried_in_100_nm_grains_cm-1": {"50%": 75, "90%": 282}, "percent_of_heat_by_the_lowest_three_branches_in_100_nm_grains": 54, "lattice_thermal_diffusivity_mm2_per_s": 0.91, "isochoric_heat_capacity_MJ_per_m3_K": 3.19, "heat_carriers": {"median_free_path_nm": 17, "median_speed_km_per_s": 3.1, "median_lifetime_ps": 6.2, "percent_of_heat_capacity_that_carries_half_the_heat": 0.42}, "frequency_below_which_heat_is_carried_cm-1": {"50%": 55, "90%": 255}, "percent_of_heat_by_frequency_cm-1": {"0 to 50": 45, "50 to 100": 24, "100 to 150": 7, "150 to 200": 7, "200 to 250": 6, "250 to 300": 4, "300 to 350": 2, "over 350": 4}, "percent_of_heat_by_branch": {"1": 21, "2": 34, "3": 10, "4": 2, "5": 2, "6": 1, "7 to 72": 31}, "modes_that_carry_the_most_heat": [{"branch": 2, "at": "q = (1/3, 0, 0)", "equivalent_wavevectors": 2, "frequency_cm-1": 24, "speed_km_per_s": 3.8, "lifetime_ps": 68, "percent_of_heat": 7.1}, {"branch": 3, "at": "q = (1/3, 0, 0)", "equivalent_wavevectors": 2, "frequency_cm-1": 45, "speed_km_per_s": 7.0, "lifetime_ps": 19, "percent_of_heat": 6.6}, {"branch": 2, "at": "q = (0, 1/7, 0)", "equivalent_wavevectors": 2, "frequency_cm-1": 35, "speed_km_per_s": 3.5, "lifetime_ps": 32, "percent_of_heat": 4.9}, {"branch": 1, "at": "q = (1/3, 0, 0)", "equivalent_wavevectors": 2, "frequency_cm-1": 22, "speed_km_per_s": 3.5, "lifetime_ps": 46, "percent_of_heat": 4.0}, {"branch": 2, "at": "q = (0, 0, 1/7)", "equivalent_wavevectors": 2, "frequency_cm-1": 32, "speed_km_per_s": 3.2, "lifetime_ps": 27, "percent_of_heat": 3.6}, {"branch": 2, "at": "q = (1/3, 1/7, 1/7)", "equivalent_wavevectors": 8, "frequency_cm-1": 53, "speed_km_per_s": 3.1, "lifetime_ps": 10, "percent_of_heat": 3.4}, {"branch": 1, "at": "q = (0, 1/7, 1/7)", "equivalent_wavevectors": 4, "frequency_cm-1": 46, "speed_km_per_s": 3.1, "lifetime_ps": 16, "percent_of_heat": 3.1}, {"branch": 2, "at": "q = (0, 1/7, 1/7)", "equivalent_wavevectors": 4, "frequency_cm-1": 49, "speed_km_per_s": 3.2, "lifetime_ps": 12, "percent_of_heat": 2.3}], "heat_capacity_weighted_anharmonic_linewidth_percent_of_frequency": 4.8, "cubic_forces_at_classical_thermal_displacements_percent_of_harmonic": 16, "four_phonon_percent_of_heat_carrying_phonons_scattering": 11, "tunnelling_percent_of_conductivity": 33}, "structure": {"cell": {"a": 18.09, "b": 5.168, "c": 5.225}, "sites": [["Zn", "4a", 0, 0.2442, 0], ["Zn", "8b", 0.1991, 0.2717, 0.0772], ["Ti", "8b", 0.1037, 0.2527, 0.5421], ["O", "4a", 0, 0.1319, 0.5875], ["O", "8b", 0.0779, 0.4283, 0.2042], ["O", "8b", 0.1299, 0.0777, 0.8441], ["O", "8b", 0.2046, 0.3588, 0.4567]], "relaxed_in": "r²SCAN", "starting_structure": "a calculated one from the Alexandria database"}, "ground_state": {"method": "r²SCAN", "program": "dft", "energy_above_hull_meV_per_atom": 68, "magnetic_order": "none"}, "notes_on_the_results": {"notes": ["The conductivity would be 9% higher without four-phonon scattering, and unchanged in the relaxation-time approximation.", "Our own correction for the longest sound waves, which phono3py's mesh samples poorly, gives 9% of the conductivity.", "The grains' walls are taken to scatter every phonon. The conductivity in grains includes 0.96 W/(m K) of tunnelling, which was calculated again with the walls' scattering added to the modes' widths. The values by axis within one grain include tunnelling.", "Tunnelling isn't calculated again for the mean values without four-phonon scattering and with one isotope of each element, but is held at 0.96 W/(m K).", "By the fitted force constants, the lowest optical mode at Γ is 66 cm⁻¹, with 58% of its kinetic energy on O (30% on O3 and 24% on O2), 24% on Zn (12% on Zn2 and 11% on Zn1) and 18% on Ti; and the lowest mode of the waves that double the cell, at the zone-boundary point q = (1, 0, 0), is 57 cm⁻¹, with 42% of its kinetic energy on Zn (33% on Zn2), 36% on O (17% on O3 and 13% on O2) and 22% on Ti. A mode can be low because its atoms are heavy, so these shares needn't show which atom is held most loosely.", "At 300 K its phonons are strongly damped. Heat then also shifts their frequencies, which is left out, and can change the value by a third or more.", "A separate calculation of its harmonic spectrum, by frozen waves, found no imaginary mode at its own wavevectors."]}, "run_times": {"this_property": ["Drawing of randomly displaced supercells: 3 s on 4 vCPUs (AMD EPYC).", "r²SCAN single point, 74 runs: from 9 s (120 atoms, 2 k-points) to 35 s (120 atoms, 2×2×2 k-mesh) on 16 vCPUs, summing to 19 min.", "r²SCAN DFPT permittivity and Born charges with their ground state (24 atoms, 36 k-points, further k-points of its own for the field's response): 17 s on 16 vCPUs (AMD EPYC).", "phono3py and FourPhonon, phonon Boltzmann transport with three-phonon scattering and randomly sampled four-phonon processes, after a fit of force constants to given forces (24 atoms, 294 three-phonon q-points): 6.6 min on 16 vCPUs (AMD EPYC).", "Together these used 7.0 vCPU-hours."]}}